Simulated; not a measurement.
{"formula": "Ce2AmN3", "space_group": "Immm", "property": "plasma frequency and Fermi velocity", "method": {"name": "r²SCAN", "program": "The DFT code and BoltzTraP2 26.3.1", "known_error": "In our tests on 28 metals, its plasma frequencies missed the measured ones by 13% in the median and were mostly too high, most of all in the magnets Fe and FeSn, at 1.7 and 2.6 times the measured."}, "notes": ["BoltzTraP2 interpolated the bands from 1250 irreducible k-points. The sums over the Fermi surface are at 300 K, without spin–orbit coupling. The plasma frequency is Drude's, unscreened. All electrons are taken to have one mean free path λ, which isn't calculated. Correlations that make electrons heavier are left out.", "In reality an actinide's 5f bands are much changed by spin–orbit coupling and by correlation, which are left out, so these figures are only a rough guide wherever those bands reach the Fermi level.", "These are the figures of the magnetic order that is given, and can change much with that order.", "Where Ce's 4f states lie at the Fermi level, their correlation can make the real velocity and plasma frequency far lower.", "The remaining notes are on the crystal's structure and ground state.", "Nearly all the compounds of Am from which the hull is built are copies of like elements' compounds, so a missing competing phase is likelier than usual.", "r²SCAN leaves the 4f electron of trivalent Ce at the Fermi level, which can make an insulator a metal. A partly filled 4f shell has several states in r²SCAN, and a calculation can end in one that is up to 0.1 eV per atom above the lowest.", "A partly filled 5f shell has several states in r²SCAN, and a calculation can end in one that is up to 0.1 eV per atom above the lowest, with another gap and another ranking of the magnetic orders. In our tests, r²SCAN's volumes for metals with moments on americium ran from 4 to 15% too large. In our tests against measurement, r²SCAN bound trivalent americium too weakly, by about 0.8 eV for each Am atom, and tetravalent by 0.4. So it can make americium divalent where it really isn't.", "The ground state's moments on americium are the spins alone, without the orbital moments that spin–orbit coupling brings. In trivalent americium, the usual kind, the orbital moment cancels the spin, so americium may really have no moment.", "DFT can miss strong correlation in the 5f bands of americium, so the real states at the Fermi level may be quite different.", "r²SCAN can give a metal moments that are too large, or that the real one lacks, and can choose the wrong order."], "values": {"plasma_frequency_eV": 1.45, "rms_fermi_velocity_1e5_m_per_s": 1.01, "resistivity_times_mean_free_path_1e-16_ohm_m2": 30.4, "lowest_plasma_frequency_eV": 0.63, "highest_plasma_frequency_eV": 2.17, "resistivity_times_mean_free_path_along_best_axis_1e-16_ohm_m2": 13.3, "resistivity_times_mean_free_path_along_worst_axis_1e-16_ohm_m2": 157}, "structure": {"cell": {"a": 3.563, "b": 5.073, "c": 10.704}, "sites": [["Ce", "4i", 0, 0, 0.334], ["Am", "2a", 0, 0, 0], ["N", "2d", 0.5, 0, 0.5], ["N", "4j", 0.5, 0, 0.1723]], "relaxed_in": "r²SCAN", "starting_structure": "a guess, made by putting other elements into another crystal's structure, with its cell estimated from like compounds, by learned potentials and a fit to DFT's volumes"}, "ground_state": {"method": "r²SCAN", "program": "dft", "energy_above_hull_meV_per_atom": 5, "magnetic_order": "antiferromagnetic"}, "notes_on_the_results": {"notes": ["The plasma frequency is 2.17 eV along b, 1.11 along a and 0.63 along c, with a root mean square of 1.45. On their own k-mesh, these sums have 1.27 states per eV and atom at the Fermi level.", "The resistivity times λ is 13.3 × 10⁻¹⁶ Ω m² along b, 57.8 along a and 157 along c, with a harmonic mean of 30.4."]}, "run_times": {"this_property": ["r²SCAN single point with band energies, 8 runs (12 atoms, 480 k-points, spin-polarised): from 1.9 min (bands at 320 k-points) to 5.0 min (bands at 625 k-points) on 16 vCPUs, summing to 29 min.", "BoltzTraP2, band interpolation and Boltzmann transport, 4 runs (12 atoms, 20 bands): from 6 s (80 irreducible k-points) to 19 s (1,250 irreducible k-points) on 4 vCPUs (Intel Xeon), summing to 38 s.", "Together these used 7.9 vCPU-hours."]}}